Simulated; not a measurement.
{"formula": "YRh4In", "space_group": "F-43m", "property": "relaxed structure and formation energy", "method": {"name": "r²SCAN", "program": "dft", "known_error": "On alloys and other crystals with few anions or none in our tests, it missed measured formation enthalpies by 0.05 eV per atom and volumes by 1.5% on average. Its competing phases and elements may have used any of our builds. Put on one zero, their energies agreed within 0.13 meV per atom in nine of ten, but about one magnetic run in fifty ended in another state."}, "notes": ["A learned potential took the relaxation's first steps, and DFT finished it. No distortion of lower symmetry was looked for, except any that an order of spins or orbitals brings, so the crystal may be unstable against one.", "The hull is built from a list of measured and predicted phases of these elements, in the same method. Most of those were relaxed by a learned potential and then loosely by DFT, which in a few left the potential's cell as it was.", "In our tests the cohesive energies of 22 transition metals missed by 0.4 eV per atom on average, and a compound carries its elements' errors in proportion.", "The states at the Fermi level are averaged over about 0.1 eV.", "The formation energy is relative to hcp Y (ferromagnetic in r²SCAN, unlike the real metal; the moments lower that metal by about 40 meV per Y atom), fcc Rh and tetragonal In.", "Our list of phases has no other structure of this formula, so none was compared."], "structure": {"cell": {"a": 7.41}, "sites": [["Y", "4a", 0, 0, 0], ["Rh", "16e", 0.6242, 0.6242, 0.6242], ["In", "4c", 0.25, 0.25, 0.25]], "relaxed_in": "r²SCAN", "before_relaxation": {"source": "a calculated one from the Alexandria database", "space_group": "F-43m", "cell": {"a": 7.477}, "sites": [["Y", "4a", 0, 0, 0], ["Rh", "16e", 0.6244, 0.6244, 0.6244], ["In", "4c", 0.25, 0.25, 0.25]]}}, "values": {"formation_energy_eV_per_atom": -0.52, "energy_above_hull_meV_per_atom": 51, "cohesive_energy_eV_per_atom": 5.23, "band_gap_eV": 0.0, "states_at_fermi_level_per_eV_per_atom": 1.07, "unenhanced_sommerfeld_coefficient_mJ_per_K2_per_mol_of_atoms": 2.51, "density_g_per_cm3": 10.05, "volume_Å3_per_atom": 16.95, "magnetic_order": "none", "dimensions_of_bonding": 3, "is_polar": false, "nearest_neighbours_Å": {"Rh–Rh": 2.6, "Rh–In": 3.07, "Y–Rh": 3.07}, "neighbours": {"Y": "12 Rh at 3.07 Å and 4 In at 3.21 Å", "Rh": "6 Rh (3 at 2.60 and 3 at 2.64 Å), 3 In at 3.07 Å and 3 Y at 3.07 Å [icosahedron]", "In": "12 Rh at 3.07 Å and 4 Y at 3.21 Å"}, "lowest_mixture_of_other_formulas": [{"formula": "YRh3", "space_group": "P6_3/mmc", "share_of_atoms": 0.667, "formation_energy_eV_per_atom": -0.598, "structure_is_from": "the Materials Project"}, {"formula": "RhIn", "space_group": "Pm-3m", "share_of_atoms": 0.333, "formation_energy_eV_per_atom": -0.515, "structure_is_from": "the Materials Project"}], "energy_above_that_mixture_meV_per_atom": 51}, "notes_on_the_results": {"notes": ["No lower state came from starting with parallel or opposed spins."]}, "run_times": {"relaxation_and_ground_state": ["The learned potential PET-MAD, first guess at the structure, which DFT may not use (6 atoms): 15 s on 4 vCPUs (AMD EPYC).", "r²SCAN single point, 17 runs: from 6 s (6 atoms, 7×7×7 k-mesh, light settings) to 29 s (12 atoms, 256 k-points, spin-polarised, light settings) on 4 vCPUs (AMD EPYC), summing to 3.9 min.", "r²SCAN single point, 2 runs (12 atoms, 216 k-points, spin-polarised, light settings): 11 to 13 s each on 16 vCPUs (AMD EPYC).", "r²SCAN relaxation (6 atoms, 7×7×7 k-mesh, 4 steps): 10 s on 4 vCPUs (AMD EPYC).", "r²SCAN single point with band energies (6 atoms, 432 k-points, bands at 83 k-points): 9 s on 4 vCPUs (AMD EPYC).", "Together these used 24 vCPU-minutes."]}}